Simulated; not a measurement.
{"formula": "SnSe", "space_group": "Pnma", "property": "point defect", "of": {"defect": "Sb on Sn's site"}, "method": {"name": "r²SCAN+rVV10 supercell at one k-point, searched from several starting structures in PBEsol, corrected for its size, and set against HSE06's band edges", "program": "VASP 6.6.1, with our DFT code for the band edges and the permittivity, and pydefect 0.10.1 for the correction"}, "notes": ["Charges from +1 to −1 were calculated, in a supercell of 48 atoms whose images lie 10.0 Å apart. There, at one mean-value k-point, away from Γ, VASP relaxed ten defect structures with PBEsol, and then, with r²SCAN+rVV10, the best at each charge that the defect held. A relaxation stops, often at its first step in the second functional, once it is predicted to gain under 4 meV more in the first or 8 meV in the second, and that gain is counted. One that runs out of steps may have up to 50 meV left. The size correction (after Kumagai and Oba) uses a static permittivity of 26 to 37 by axis.", "Only the nearest neighbours are listed, so longer bonds may be left out."], "caution": "Some of these results are doubtful; see the notes after them.", "values": {"host_band_gap_eV": 1.04, "stable_charges": [1, 0], "transition_levels": [{"charges": "+1/0", "above_valence_band_eV": 1.04, "below_conduction_band_eV": 0.0, "kind": "shallow donor"}], "formation_energy_with_fermi_level_at_valence_band_top_eV": {"+1": -0.26, "0": 0.78}, "formation_energy_with_fermi_level_in_mid_gap_eV": 0.26, "growth_for_these_energies": {"favours_the_defect": "most", "chemical_potentials_from_elements_at_0_K_eV": {"Sb": 0.0, "Sn": -0.48}, "in_equilibrium_with": ["elemental Sb", "solid Sb₂Se₃ from the Materials Project"]}}, "structure": {"cell": {"a": 11.528, "b": 4.121, "c": 4.577}, "sites": [["Sn", "4c", 0.1179, 0.25, 0.1162], ["Se", "4c", 0.3536, 0.25, 0.0145]], "relaxed_in": "r²SCAN+rVV10", "starting_structure": "a calculated one from the Open Quantum Materials Database"}, "ground_state": {"method": "r²SCAN+rVV10", "program": "our DFT code", "energy_above_hull_meV_per_atom": 0, "magnetic_order": "none"}, "notes_on_the_results": {"notes": ["Aligned by the mean electrostatic potential, HSE06's valence-band top lies 0.12 eV below r²SCAN+rVV10's, and its conduction-band bottom 0.06 eV above r²SCAN+rVV10's, whose gap is 0.87 eV with the supercell's settings. These values leave out spin–orbit coupling, which narrows the ground state's gap by 0.03 eV. Unless it is said below, a deep level stays put while those edges move, so its depth changes by that edge's shift.", "The level (+1/0) is shallow: no deeper state of its electron was found by a search that began in PBEsol, and a hydrogen-like model with a calculated band mass of 0.24 free-electron masses binds it by under 0.01 eV.", "At a charge of +1, it has 3 Se at 2.64 Å, where Sn had 3 Se at 2.77 Å.", "At a charge of −1 the extra electrons spread widely from each of the search's usual starting structures that settled in PBEsol, whose conduction band lies too low. So four distorted starting structures were relaxed again at a k-point where that band lies 0.41 eV higher. The lowest structure that kept those electrons localised wasn't the best at that charge back at the usual k-point. A DX centre isn't ruled out.", "With the Fermi level at the valence-band top, the formation energy is 1.92 eV at a charge of −1. By these runs that charge is never stable, and in a larger cell the defect may not keep it.", "With the Fermi level less than 0.26 eV above the valence-band top its energy is below zero, so it would form until it had pushed the Fermi level back.", "The remaining notes are on the crystal's structure and ground state.", "The crystal's relaxation began in space group Pmc2_1 with 8 atoms in the primitive cell, and ended within 0.03 Å of the higher symmetry of space group Pnma.", "At its size, the gap in r²SCAN+rVV10 is typically 20 to 40% too narrow, by our tests, and can be under half the real one."], "on_the_method": {"known_error": "Twenty donors' levels were 0.15 eV from measured ones on average, but the seven deeper than 0.1 eV were 0.4 off and the worst 1.4; formation energies were 0.5 eV off for Schottky and Frenkel pairs, nearly all in halides, and a like calculation of neutral oxygen vacancies was 0.8 eV off."}}, "run_times": {"this_property": ["Our DFT code, r²SCAN single point, 2 runs (8 atoms): 8 s (48 k-points) and 13 s (192 k-points) on 4 vCPUs (AMD EPYC).", "Our DFT code, r²SCAN single point with band energies, 3 runs (8 atoms, 48 k-points): from 11 s (bands at 27 k-points) to 17 s (bands at 50 k-points) on 4 vCPUs (AMD EPYC), summing to 45 s.", "Our DFT code, HSE06 single point with band energies (8 atoms, 72 k-points, bands at 5 k-points): 94 s on 16 vCPUs (AMD EPYC).", "Our DFT code, r²SCAN single point with band energies (8 atoms, 96 k-points, bands at 4 k-points): 16 s on 4 vCPUs (Intel Xeon).", "Our DFT code, r²SCAN DFPT Γ-point phonons, permittivity and Born charges with their ground state (8 atoms, 100 k-points, 440-point k-mesh for the density and further k-points of its own for the field's response): 2.2 min on 16 vCPUs (AMD EPYC).", "pydefect, finite-size charge corrections, 11 runs: 3 s each on 4 vCPUs (AMD EPYC), summing to 33 s.", "Its runs, timed or not, include those on the perfect crystal, and any on an element, but not those behind its hull of competing phases."]}}